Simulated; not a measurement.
{"formula": "Sr2CaSnSe4", "space_group": "P2/m", "property": "Mössbauer parameters", "of": {"nucleus": "119Sn"}, "method": {"name": "r²SCAN+rVV10", "program": "dft", "known_error": "In our tests its isomer shifts missed 27 measured ones by 0.12 mm/s on average, and its splittings were typically a quarter off, and too large for tin(II)."}, "notes": ["The parameters are for atoms at rest. Velocities are for the γ ray of 23.87 keV. The splitting has the sign of eQVzz, for the excited level's tabulated quadrupole moment Q of −132 mb (Stone, IAEA, INDC(NDS)-0833, 2021).", "The isomer shift is against CaSnO₃ or SnO₂, from the density at the nucleus by a straight line that is fitted to the measured shifts of 27 sites. How well it ranks similar crystals hasn't been tested.", "Spin–orbit coupling is left out, which can move the gradients at and beside Sn. In our tests it moved some heavy elements' by next to nothing, and Bi's in Bi₂Se₃ by over half.", "The remaining notes are on the crystal's structure and ground state.", "The gap in r²SCAN+rVV10 is typically 20 to 30% too narrow, by our tests."], "values": {"sites": {"Sn": {"isomer_shift_mm_per_s": 4.02, "quadrupole_splitting_mm_per_s": -0.03, "Vzz_1e21_V_per_m2": 0.32, "asymmetry": 0.44, "Vzz_axis": "at 45° to its shortest bond (to Se)"}}}, "structure": {"cell": {"a": 7.47, "b": 4.32, "c": 7.512, "beta": 109.41}, "sites": [["Sr", "1a", 0, 0, 0], ["Sr", "1f", 0, 0.5, 0.5], ["Ca", "1e", 0.5, 0.5, 0], ["Sn", "1g", 0.5, 0, 0.5], ["Se", "2m", 0.2611, 0, 0.7567], ["Se", "2n", 0.2586, 0.5, 0.2489]], "relaxed_in": "r²SCAN+rVV10", "starting_structure": "a calculated one from the Alexandria database"}, "ground_state": {"method": "r²SCAN+rVV10", "program": "dft", "energy_above_hull_meV_per_atom": 43, "magnetic_order": "none"}, "notes_on_the_results": {"notes": ["By Löwdin's projections, Sn's valence shell holds 1.91 s and 1.60 p electrons, of which the p orbital along the axis of Vzz holds 0.53 electrons, and the two across it 0.54 each on average. These counts move charge from anions to cations, so they compare only between sites with like neighbours, and to about 0.03 electron. In our tests an imbalance of under 0.2 electron followed the gradient poorly. In a few test crystals an s electron was worth about +3.6 mm/s of shift, and a p electron −0.4."]}, "run_times": {"this_property": ["r²SCAN+rVV10 single point with electric field gradients (8 atoms, 168 k-points): 22 s on 4 vCPUs (AMD EPYC).", "r²SCAN+rVV10 single point (8 atoms, 168 k-points): 30 s on 4 vCPUs (AMD EPYC).", "Together these used 3.5 vCPU-minutes."]}}